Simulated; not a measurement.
{"material": "amorphous Zn₅₅Sn₄₅ oxide", "family": "amorphous oxide semiconductors", "design": {"base": "Zn", "second": "Sn", "second_percent": 45, "third": null, "third_percent": 0, "fourth": null, "fourth_percent": 0}, "nominal_atomic_percent": {"O": 59.18, "Sn": 18.37, "Zn": 22.45}, "method": "One cell of this glass, which learned potentials quenched from the melt and DFT then relaxed. One cell's values scatter about the glass's. Springs kept the hot anions from pairing. So fast a quench leaves more disorder than a real glass has, and the composition may really crystallise or unmix. VASP then calculated the cells in r²SCAN+rVV10 at one k-point, without spin. A cell counts as relaxed if no force is over 0.15 eV/Å. A learned potential proposes how the ions follow a strain or a field, and directions in which it slides are pinned. That can leave one cell's modulus a fifth too high. The moduli are Voigt's averages, an upper bound. Neighbours are counted within 1.32 times the cation's usual distance to its three nearest anions, and their means are over the cations. The mean bond length averages each kind of bond's median. The formation energy is from the elements' crystals and molecules, whose runs had their own cutoff and k-meshes, with no correction. The electrons' responses are plain r²SCAN's. ε∞ is from our DFT code, by perturbation theory on a 3×3×3 mesh, with the cells as VASP had relaxed them. The ions' part of κ is VASP's, with Born charges from a finite field at one k-point. The spectrum is VASP's, of independent electrons on a 3×3×3 mesh, with the empty bands raised by HSE06's shift. Tauc's line is fitted where α is 30,000 to 200,000 per cm, and no gap is given where it ends well below the cells' lowest transitions. The index is at 633 nm, from our DFT code's ε∞, with that spectrum's dispersion.", "check_against_measurements": {"summary": "Against measurements on dense films and bulk glasses of oxides and oxynitrides, this method's mean error, and its root-mean-square error in a change, were: density 1% low and 5% (45 cases); Young's modulus 18% low and 21% (29 cases); index 1% high and 3% (34 cases); dielectric constant κ 3% low and 37% (76 cases); Tauc gap 13% low and 23% (31 cases, and 1 with no value). Over amorphous materials of all sorts, they were 1% high and 2% for 50 bond lengths, and 1% high and 13% for 53 coordination numbers. No formation energy or thermal conductivity was compared. Those cases had ε∞ from VASP's finite field at one k-point, so the index and κ with our DFT code's ε∞ haven't been compared with measurements.", "properties": {"density": {"bar": "met", "least_change_taken_as_resolved": "12%"}, "Young's modulus": {"bar": "missed, with an error in a change of 21% (23% among films), against a bar of 11% and 64% for predicting no change", "least_change_taken_as_resolved": "26%"}, "refractive index": {"bar": "missed, with an error in a change of 4.1% among films, against a bar of 3.5% and 19% for predicting no change", "least_change_taken_as_resolved": "7%"}, "dielectric constant κ": {"bar": "missed, with an error in a change of 37% (45% among films), against a bar of 15% and 90% for predicting no change", "least_change_taken_as_resolved": "57%"}, "mean bond length": {"bar": "missed, with an error in a change of 2.7% among films, against a bar of 2% and 22% for predicting no change", "least_change_taken_as_resolved": "4%"}, "mean coordination number": {"bar": "missed, with an error in a change of 13% (15% among films), against a bar of 10% and 69% for predicting no change", "least_change_taken_as_resolved": "17%"}}}, "atoms_in_the_cell": {"O": 58, "Sn": 18, "Zn": 22}, "density_g_per_cm3": 6.242, "youngs_modulus_gpa": 107.662, "mean_coordination": 5.05, "mean_bond_length_angstrom": 2.037, "formation_energy_ev_per_atom": -1.675, "static_dielectric_constant": 15.994, "refractive_index": 2.14, "bulk_modulus_gpa": 109.106, "shear_modulus_gpa": 40.307, "electronic_dielectric_constant": 4.31, "hse06_gap_between_levels_at_gamma_ev": 2.197, "failures": [], "structure_from_the_learned_potential": {"cubic_cell_side_angstrom": 10.65, "positions_angstrom": {"O": [[4.812, 4.598, 9.109], [9.035, 0.249, 3.67], [0.164, 4.502, 2.154], [6.642, 9.426, 9.153], [3.322, 9.548, 10.405], [0.717, 1.979, 3.0], [2.612, 7.055, 2.005], [5.784, 0.52, 6.89], [9.272, 8.177, 8.502], [1.902, 5.777, 8.722], [10.313, 2.315, 0.295], [5.189, 7.481, 3.54], [1.047, 10.254, 1.769], [4.315, 8.76, 5.757], [8.621, 0.259, 6.62], [6.024, 9.108, 1.401], [10.449, 7.013, 2.603], [10.224, 5.429, 10.317], [6.704, 1.236, 1.243], [6.45, 10.595, 4.158], [2.337, 2.571, 10.146], [4.138, 5.82, 6.565], [8.291, 1.375, 9.072], [2.912, 2.991, 7.045], [1.939, 7.422, 4.783], [0.859, 7.826, 0.066], [5.321, 6.58, 0.706], [10.537, 3.12, 8.25], [7.934, 8.58, 3.243], [0.344, 10.633, 9.271], [1.379, 10.504, 4.995], [8.592, 3.211, 3.078], [9.859, 5.795, 7.581], [7.049, 6.533, 8.241], [2.432, 4.753, 0.802], [4.463, 8.093, 8.505], [7.354, 5.533, 2.821], [7.112, 8.433, 6.216], [3.035, 2.097, 2.026], [6.823, 5.618, 5.836], [3.49, 1.564, 4.611], [0.345, 2.282, 5.712], [8.846, 9.947, 0.912], [8.155, 7.112, 0.777], [3.468, 9.791, 2.785], [9.262, 5.406, 5.134], [9.688, 8.235, 5.623], [3.658, 5.034, 3.905], [1.154, 4.893, 5.481], [5.146, 1.561, 9.59], [7.775, 4.069, 0.385], [7.778, 3.819, 8.162], [5.774, 2.996, 6.753], [5.062, 3.781, 1.405], [8.535, 2.907, 5.722], [2.636, 0.551, 7.822], [6.068, 3.013, 3.947], [1.437, 8.215, 7.731]], "Sn": [[9.125, 3.445, 9.68], [5.594, 9.184, 7.329], [0.244, 6.926, 8.916], [6.62, 7.283, 2.134], [7.388, 10.374, 2.253], [2.115, 1.377, 6.118], [3.834, 6.897, 4.84], [7.555, 4.375, 4.449], [9.742, 2.016, 4.151], [2.382, 8.859, 1.297], [2.188, 0.585, 3.205], [8.278, 9.611, 5.063], [10.32, 4.129, 6.514], [5.951, 4.938, 7.531], [8.409, 6.883, 6.684], [1.297, 3.056, 1.283], [0.953, 6.103, 1.203], [7.475, 1.916, 7.286]], "Zn": [[5.062, 8.561, 10.348], [9.344, 10.183, 8.343], [4.212, 2.189, 0.41], [2.879, 4.338, 9.449], [3.105, 6.959, 7.881], [1.028, 8.725, 5.857], [5.5, 1.506, 5.09], [10.361, 0.332, 0.448], [0.356, 6.259, 4.31], [4.926, 9.405, 3.969], [8.93, 5.234, 1.59], [2.953, 4.383, 5.75], [6.89, 3.005, 1.922], [4.25, 3.28, 3.219], [5.997, 4.862, 10.618], [2.104, 9.65, 8.889], [9.486, 8.348, 1.728], [4.351, 1.937, 7.961], [3.971, 5.591, 1.816], [6.71, 0.571, 10.029], [7.717, 7.777, 9.674], [1.145, 1.722, 8.92]]}}, "structure_relaxed_by_dft": {"cubic_cell_side_angstrom": 10.62, "positions_angstrom": {"O": [[4.791, 4.602, 9.076], [9.012, 0.257, 3.658], [0.204, 4.476, 2.167], [6.636, 9.388, 9.125], [3.325, 9.575, 10.412], [0.714, 1.962, 2.97], [2.609, 7.026, 2.024], [5.767, 0.512, 6.882], [9.243, 8.143, 8.48], [1.873, 5.721, 8.634], [10.307, 2.323, 0.279], [5.187, 7.466, 3.549], [1.02, 10.195, 1.786], [4.282, 8.729, 5.758], [8.6, 0.254, 6.599], [6.004, 9.102, 1.409], [10.386, 6.966, 2.569], [10.199, 5.396, 10.281], [6.646, 1.247, 1.251], [6.436, 10.577, 4.158], [2.36, 2.532, 10.113], [4.135, 5.805, 6.529], [8.302, 1.358, 9.051], [2.876, 2.982, 7.063], [1.91, 7.425, 4.744], [0.884, 7.789, 0.049], [5.306, 6.589, 0.692], [10.512, 3.114, 8.221], [7.924, 8.561, 3.237], [0.362, 10.582, 9.237], [1.351, 10.477, 4.986], [8.582, 3.227, 3.05], [9.798, 5.76, 7.574], [7.005, 6.522, 8.22], [2.433, 4.746, 0.756], [4.402, 8.096, 8.509], [7.303, 5.516, 2.815], [7.078, 8.414, 6.199], [3.047, 2.07, 2.025], [6.793, 5.615, 5.812], [3.473, 1.56, 4.614], [0.347, 2.279, 5.688], [8.808, 9.948, 0.898], [8.139, 7.1, 0.788], [3.456, 9.754, 2.797], [9.229, 5.384, 5.109], [9.653, 8.2, 5.606], [3.63, 5.017, 3.882], [1.159, 4.893, 5.472], [5.196, 1.589, 9.544], [7.762, 4.083, 0.384], [7.742, 3.805, 8.148], [5.748, 2.985, 6.722], [5.045, 3.786, 1.385], [8.494, 2.889, 5.704], [2.685, 0.507, 7.782], [6.048, 3.006, 3.932], [1.428, 8.186, 7.707]], "Sn": [[9.121, 3.489, 9.656], [5.564, 9.15, 7.325], [0.246, 6.898, 8.876], [6.601, 7.275, 2.134], [7.361, 10.366, 2.257], [2.101, 1.363, 6.117], [3.797, 6.879, 4.804], [7.52, 4.359, 4.437], [9.717, 2.023, 4.126], [2.383, 8.829, 1.305], [2.177, 0.576, 3.208], [8.254, 9.586, 5.05], [10.293, 4.122, 6.487], [5.934, 4.915, 7.502], [8.372, 6.87, 6.668], [1.329, 3.04, 1.268], [0.961, 6.077, 1.196], [7.452, 1.898, 7.284]], "Zn": [[5.047, 8.541, 10.337], [9.309, 10.151, 8.335], [4.239, 2.168, 0.407], [2.872, 4.299, 9.375], [3.094, 6.927, 7.835], [1.011, 8.708, 5.851], [5.471, 1.511, 5.089], [10.339, 0.341, 0.441], [0.336, 6.255, 4.298], [4.914, 9.387, 3.988], [8.914, 5.233, 1.628], [2.951, 4.361, 5.753], [6.872, 3.02, 1.904], [4.234, 3.268, 3.209], [5.99, 4.867, 10.573], [2.133, 9.605, 8.871], [9.472, 8.355, 1.718], [4.33, 1.905, 7.939], [3.971, 5.56, 1.79], [6.726, 0.553, 10.016], [7.689, 7.741, 9.657], [1.128, 1.71, 8.91]]}}, "run_times": ["r²SCAN response to a field in our DFT code, 4 runs (98 atoms): 26 to 29 s each on one H100."]}